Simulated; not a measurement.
{"series": "recombinative desorption, as the crystal changes (reaction: Cl* + H* → HCl(g); face: (001)-2×1; cover of the other sites: H; strain: that of growth on Si; at the two atoms of one dimer (Si–Cl and Ge–H))", "what_changes": "the crystal", "about": "These values are gathered from the members' own records, and the series may have further members that aren't given here. A pair of members is compared in the methods that have both. The methods disagree on it if two put it in opposite orders, each by more than any stated margin, and it's otherwise too close to tell if one is within that margin. Signs are counted likewise. A percentage is null where the mean size is within the margin. Agreement between methods doesn't show that they're right.", "quantities": [{"quantity": "the largest rise on the whole way from the reactants to the products, any desorption included, in eV", "methods_and_checks": ["Plane-wave PAW DFT on slabs in the DFT code, with no zero-point terms. A learned potential proposed the structures, r²SCAN+rVV10 converged them, and any other method is a single point on those. This sort of step missed our check against measurements. Against 6 measured barriers to the desorption of H₂ from Si, Ge and diamond, and of HCl and HBr from Ge, with zero-point terms added and the lowest of our mechanisms for each, r²SCAN+rVV10 was off by 0.33 eV on average (15% of their mean size), and too high in 4. On the same structures the error was 0.34 eV (15%) in HSE06-D3(BJ), 0.43 eV (19%) in rev-vdW-DF2, 0.49 eV (21%) in RPBE. Of 8 differences over 0.3 eV between those cases, r²SCAN+rVV10 had the right sign in 8, and was off by 0.63 eV (39%) on average. Most of the references rest on desorption peaks with an assumed prefactor, and are uncertain by about 15%. The largest misses, on diamond, are each for one mechanism. RPBE has no dispersion term, so can put a state that dispersion binds, as it does a large adsorbed molecule, far too high. The methods' agreement is therefore also counted without it. A value “on a cluster” is a hybrid's on the slab, corrected to the named method on a cluster that is cut from it, and so isn't independent of that hybrid's."], "members": [{"member": "Si", "note": "No saddle was found.", "r²SCAN+rVV10": 2.7, "CCSD(T) on a cluster": 2.7, "HSE06-D3(BJ)": 2.66, "rev-vdW-DF2": 2.38, "RPBE": 2.05, "ωB97M-V": 2.8}, {"member": "Si₀.₅Ge₀.₅", "note": "No saddle was found.", "r²SCAN+rVV10": 2.63, "HSE06-D3(BJ)": 2.59, "rev-vdW-DF2": 2.24, "RPBE": 1.92, "ωB97M-V on a cluster": 2.68}, {"member": "Si₀.₇₅Ge₀.₂₅", "note": "No saddle was found.", "r²SCAN+rVV10": 2.66, "CCSD(T) on a cluster": 2.66, "HSE06-D3(BJ)": 2.62, "rev-vdW-DF2": 2.32, "RPBE": 1.99, "ωB97M-V": 2.77}], "agreement": {"margin": 0.03, "all methods but CCSD(T) on a cluster and RPBE and ωB97M-V on a cluster": {"on_each_member's_sign": {"agree": 3, "disagree": 0}, "on_each_pair's_order": {"agree": 1, "disagree": 0, "too_close_to_tell": 2}}, "all methods": {"on_each_member's_sign": {"agree": 3, "disagree": 0}, "on_each_pair's_order": {"agree": 1, "disagree": 0, "too_close_to_tell": 2}}, "HSE06-D3(BJ) against r²SCAN+rVV10": {"on_each_member's_sign": {"agree": 3, "disagree": 0}, "on_each_pair's_order": {"agree": 2, "disagree": 0, "too_close_to_tell": 1}, "mean_difference": -0.04, "mean_absolute_difference_as_percent_of_the_mean_size": 1.5, "mean_absolute_difference_in_changes_between_members_as_percent_of_their_mean_size": 0.0}, "rev-vdW-DF2 against r²SCAN+rVV10": {"on_each_member's_sign": {"agree": 3, "disagree": 0}, "on_each_pair's_order": {"agree": 2, "disagree": 0, "too_close_to_tell": 1}, "mean_difference": -0.35, "mean_absolute_difference_as_percent_of_the_mean_size": 13.1, "mean_absolute_difference_in_changes_between_members_as_percent_of_their_mean_size": 100.0}, "ωB97M-V against r²SCAN+rVV10": {"on_each_member's_sign": {"agree": 2, "disagree": 0}, "on_each_pair's_order": {"agree": 0, "disagree": 0, "too_close_to_tell": 1}, "mean_difference": 0.105, "mean_absolute_difference_as_percent_of_the_mean_size": 3.9, "mean_absolute_difference_in_changes_between_members_as_percent_of_their_mean_size": 25.0}, "RPBE against r²SCAN+rVV10": {"on_each_member's_sign": {"agree": 3, "disagree": 0}, "on_each_pair's_order": {"agree": 2, "disagree": 0, "too_close_to_tell": 1}, "mean_difference": -0.677, "mean_absolute_difference_as_percent_of_the_mean_size": 25.4, "mean_absolute_difference_in_changes_between_members_as_percent_of_their_mean_size": 85.7}, "CCSD(T) on a cluster against r²SCAN+rVV10": {"on_each_member's_sign": {"agree": 2, "disagree": 0}, "on_each_pair's_order": {"agree": 1, "disagree": 0}, "mean_difference": 0.0, "mean_absolute_difference_as_percent_of_the_mean_size": 0.0, "mean_absolute_difference_in_changes_between_members_as_percent_of_their_mean_size": 0.0}}}, {"quantity": "the reaction energy, in eV", "methods_and_checks": ["Plane-wave PAW DFT on slabs in the DFT code, with no zero-point terms. A learned potential proposed the structures, r²SCAN+rVV10 converged them, and any other method is a single point on those. This sort of step missed our check against measurements. Against 6 measured barriers to the desorption of H₂ from Si, Ge and diamond, and of HCl and HBr from Ge, with zero-point terms added and the lowest of our mechanisms for each, r²SCAN+rVV10 was off by 0.33 eV on average (15% of their mean size), and too high in 4. On the same structures the error was 0.34 eV (15%) in HSE06-D3(BJ), 0.43 eV (19%) in rev-vdW-DF2, 0.49 eV (21%) in RPBE. Of 8 differences over 0.3 eV between those cases, r²SCAN+rVV10 had the right sign in 8, and was off by 0.63 eV (39%) on average. Most of the references rest on desorption peaks with an assumed prefactor, and are uncertain by about 15%. The largest misses, on diamond, are each for one mechanism. RPBE has no dispersion term, so can put a state that dispersion binds, as it does a large adsorbed molecule, far too high. The methods' agreement is therefore also counted without it. A value “on a cluster” is a hybrid's on the slab, corrected to the named method on a cluster that is cut from it, and so isn't independent of that hybrid's."], "members": [{"member": "Si", "r²SCAN+rVV10": 2.7, "CCSD(T) on a cluster": 2.7, "HSE06-D3(BJ)": 2.66, "rev-vdW-DF2": 2.38, "RPBE": 2.05, "ωB97M-V": 2.8}, {"member": "Si₀.₅Ge₀.₅", "r²SCAN+rVV10": 2.63, "HSE06-D3(BJ)": 2.59, "rev-vdW-DF2": 2.24, "RPBE": 1.92, "ωB97M-V on a cluster": 2.68}, {"member": "Si₀.₇₅Ge₀.₂₅", "r²SCAN+rVV10": 2.66, "CCSD(T) on a cluster": 2.66, "HSE06-D3(BJ)": 2.62, "rev-vdW-DF2": 2.32, "RPBE": 1.99, "ωB97M-V": 2.77}], "agreement": {"margin": 0.03, "all methods but CCSD(T) on a cluster and RPBE and ωB97M-V on a cluster": {"on_each_member's_sign": {"agree": 3, "disagree": 0}, "on_each_pair's_order": {"agree": 1, "disagree": 0, "too_close_to_tell": 2}}, "all methods": {"on_each_member's_sign": {"agree": 3, "disagree": 0}, "on_each_pair's_order": {"agree": 1, "disagree": 0, "too_close_to_tell": 2}}, "HSE06-D3(BJ) against r²SCAN+rVV10": {"on_each_member's_sign": {"agree": 3, "disagree": 0}, "on_each_pair's_order": {"agree": 2, "disagree": 0, "too_close_to_tell": 1}, "mean_difference": -0.04, "mean_absolute_difference_as_percent_of_the_mean_size": 1.5, "mean_absolute_difference_in_changes_between_members_as_percent_of_their_mean_size": 0.0}, "rev-vdW-DF2 against r²SCAN+rVV10": {"on_each_member's_sign": {"agree": 3, "disagree": 0}, "on_each_pair's_order": {"agree": 2, "disagree": 0, "too_close_to_tell": 1}, "mean_difference": -0.35, "mean_absolute_difference_as_percent_of_the_mean_size": 13.1, "mean_absolute_difference_in_changes_between_members_as_percent_of_their_mean_size": 100.0}, "ωB97M-V against r²SCAN+rVV10": {"on_each_member's_sign": {"agree": 2, "disagree": 0}, "on_each_pair's_order": {"agree": 0, "disagree": 0, "too_close_to_tell": 1}, "mean_difference": 0.105, "mean_absolute_difference_as_percent_of_the_mean_size": 3.9, "mean_absolute_difference_in_changes_between_members_as_percent_of_their_mean_size": 25.0}, "RPBE against r²SCAN+rVV10": {"on_each_member's_sign": {"agree": 3, "disagree": 0}, "on_each_pair's_order": {"agree": 2, "disagree": 0, "too_close_to_tell": 1}, "mean_difference": -0.677, "mean_absolute_difference_as_percent_of_the_mean_size": 25.4, "mean_absolute_difference_in_changes_between_members_as_percent_of_their_mean_size": 85.7}, "CCSD(T) on a cluster against r²SCAN+rVV10": {"on_each_member's_sign": {"agree": 2, "disagree": 0}, "on_each_pair's_order": {"agree": 1, "disagree": 0}, "mean_difference": 0.0, "mean_absolute_difference_as_percent_of_the_mean_size": 0.0, "mean_absolute_difference_in_changes_between_members_as_percent_of_their_mean_size": 0.0}}}]}